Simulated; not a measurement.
{"material": "amorphous Al₄₅Si₃₀Y₂₅ oxide", "nominal_atomic_percent": {"Al": 16.98, "O": 62.26, "Si": 11.32, "Y": 9.43}, "how_its_cells_were_made": "The learned potential PET-MAD-S 1.6 cooled 6 melts of about 98 atoms (starting temperature 3700 to 4200 K) at 82 to 93 K/ps, with its pressure corrected to DFT's, to 45% of their starting temperature, and then to 300 K in a few ps. VASP, in r²SCAN+rVV10 without spin, then relaxed each glass's atoms and volume at 0 K. Springs kept the hot anions from pairing. So fast a quench leaves more disorder than a real glass has, and the composition may really crystallise or unmix.", "cell": "Number 6 of 6. One cell's values scatter about the glass's.", "atoms_in_the_cell": {"Al": 16, "O": 61, "Si": 11, "Y": 10}, "structure": {"method": "A learned potential's quench, last relaxed in r²SCAN+rVV10 by our DFT code.", "cubic_cell_side_angstrom": 10.657, "positions_angstrom": {"Al": [[5.34, 3.86, 7.47], [7.97, 2.98, 1.87], [5.81, 1.12, 0.65], [3.72, 1.41, 5.99], [8.19, 0.55, 6.64], [7.24, 3.3, 5.25], [5.16, 3.82, 0.14], [3.2, 4.04, 3.7], [2.52, 3.83, 6.54], [9.46, 8.93, 5.23], [1.1, 2.02, 5.41], [4.65, 5.77, 5.35], [8.35, 6.16, 4.34], [6.66, 7.93, 6.3], [5.86, 4.47, 3.2], [6.77, 6.31, 1.45]], "O": [[5.68, 8.68, 7.92], [8.19, 7.73, 5.15], [3.39, 6.99, 9.29], [4.45, 2.21, 0.28], [9.42, 1.6, 7.55], [7.23, 3.32, 3.44], [0.06, 1.77, 4.06], [5.0, 1.25, 4.82], [8.93, 1.52, 2.35], [2.02, 0.72, 6.21], [1.79, 6.35, 1.0], [4.62, 5.52, 7.22], [8.79, 8.28, 9.05], [2.91, 5.05, 5.26], [10.07, 6.11, 6.93], [5.54, 7.52, 1.28], [3.79, 4.82, 0.39], [3.28, 0.8, 2.82], [1.23, 9.83, 2.88], [8.29, 4.81, 5.55], [1.74, 0.7, 0.73], [2.24, 4.95, 7.96], [0.8, 3.49, 6.39], [5.69, 4.36, 5.11], [1.29, 1.82, 8.67], [3.11, 9.25, 4.7], [6.74, 2.95, 6.91], [2.94, 9.62, 9.22], [7.32, 6.56, 7.26], [8.26, 1.65, 5.15], [2.01, 7.29, 3.56], [4.36, 5.56, 3.39], [1.95, 4.14, 2.42], [5.78, 3.85, 9.16], [5.83, 0.74, 2.34], [3.87, 2.84, 7.18], [2.68, 7.19, 6.73], [9.39, 4.01, 1.61], [10.01, 6.19, 3.82], [4.41, 0.23, 7.24], [2.7, 2.69, 4.88], [6.82, 9.84, 6.1], [10.36, 6.18, 9.83], [5.38, 10.59, 10.13], [7.04, 0.57, 8.06], [7.09, 6.02, 3.16], [3.2, 9.14, 1.33], [8.68, 4.45, 8.25], [9.32, 9.71, 6.86], [9.21, 10.19, 4.12], [4.57, 3.08, 2.98], [6.26, 4.59, 1.33], [10.27, 8.13, 0.66], [0.55, 8.58, 5.22], [1.25, 3.95, 0.06], [5.35, 7.37, 5.19], [7.13, 2.27, 0.44], [8.19, 6.64, 0.53], [0.69, 8.53, 8.19], [9.82, 2.39, 9.95], [10.16, 10.49, 9.29]], "Si": [[5.9, 10.22, 7.43], [1.7, 8.8, 4.05], [8.55, 5.55, 7.07], [3.26, 6.23, 7.9], [2.41, 10.46, 1.9], [9.92, 9.21, 8.32], [9.31, 7.34, 10.26], [2.32, 4.83, 0.92], [9.23, 1.1, 3.89], [4.72, 1.44, 3.26], [10.42, 1.36, 8.83]], "Y": [[4.85, 8.57, 10.08], [3.22, 1.08, 9.52], [2.51, 9.35, 7.01], [0.2, 4.35, 8.71], [0.95, 6.23, 5.4], [1.61, 8.13, 10.32], [4.26, 7.78, 3.13], [7.69, 2.63, 8.95], [10.39, 5.95, 1.72], [0.28, 2.42, 1.39]]}}, "density": {"method": "The volume that VASP's r²SCAN+rVV10 gave after the learned potential's quench.", "known_error": "It was 4% from the measured density (root mean square) in 45 oxide glasses and dense films.", "g_per_cm3": 3.57}, "thermal_conductivity": {"method": "Calculated by the harmonic theory of Allen and Feldman, in r²SCAN+rVV10 without spin, by our plane-wave PAW DFT code. That relaxed the cell's atoms again at its volume, to 0.003 eV/Å, and found its force constants by perturbation theory, at 500 eV and Γ. They were interpolated to 4×4×4 wavevectors, with the long-ranged forces of the Born charges. A mode's diffusivity sums its couplings to the others by the heat flux, and we gave that sum's delta function a Gaussian's standard deviation of 1.4 meV, which is four spacings of the lower half of the modes. The modes have Bose–Einstein statistics, and the structure is frozen at every temperature. Anharmonicity, the long free paths of sound waves, any electrons' heat and a film's interfaces are left out.", "known_error": "It usually reads low, and it failed its check on films. For about 55 bulk oxide glasses at room temperature, it gave a median 0.8 of the measured value, and 0.65 to 1.1 for eight in ten. About a quarter of those were measured as diffusivities, which we multiplied by our own heat capacities. For 19 oxide and nitride films the median was 0.8 too, but that range was 0.5 to 1.6, and it predicted the changes between one laboratory's films no better than assuming none. In–Zn and In–Ga–Zn oxides read 0.45 to 0.75, and no oxide of Hf or Zr could be checked. Other temperatures are nearly unchecked, and the cold values can be much lower still, as Si₃N₄'s was at 100 K.", "at_300_k_w_per_m_k": 0.915, "along_x_y_and_z_at_300_k_w_per_m_k": [0.96, 0.911, 0.875], "by_temperature_w_per_m_k": {"100 K": 0.431, "150 K": 0.616, "200 K": 0.75, "250 K": 0.846, "300 K": 0.915, "400 K": 1.01, "500 K": 1.06, "600 K": 1.09}}, "dielectric_response": {"method": "Perturbation theory in r²SCAN+rVV10 by our DFT code, on a shifted 2×2×2 mesh, with the ions' part from the harmonic modes at Γ. One soft mode can dominate that part in a cell.", "known_error": "These weren't themselves checked against measurements. In 356 oxide cells both constants were a median 2% above those of a method in VASP, whose static constant erred by about 25% against measured oxides. That one was 1.6 to 1.8 times too high for five of nine films with much La or Zr, and only 0.4 to 0.6 of the four highest measured constants, those of Nb₂O₅, SrTa₂O₆, LaLuO₃ and a bismuth borate.", "electronic_dielectric_constant": 2.91, "static_dielectric_constant": 9.52, "mean_born_charges_e": {"Al": 2.8, "O": -1.88, "Si": 3.08, "Y": 3.61}}, "run_times": ["r²SCAN+rVV10 relaxation, perturbation theory with a field and Allen–Feldman sums in our DFT code (98 atoms): 393 s on 16 vCPUs (AMD EPYC)."]}